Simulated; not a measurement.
{"material": "amorphous Y₀.₆Ge₀.₄O₁.₇ on GaN", "family": "amorphous insulators on GaN and silicon carbide", "design": {"channel": "GaN", "host": "Y", "guest": "Ge", "share": 0.4, "nitrogen": 0}, "what": "one cell of amorphous Y₀.₆Ge₀.₄O₁.₇", "formula": "Y24Ge16O68", "method": "Quenched from the melt with the learned potential PET-MAD, which also gave the vibrations, and relaxed with its cell in r²SCAN (our DFT code). The gap with vibrations is from one snapshot, so its difference from the gap at rest is noisy. A gap is at Γ. It passes over one filled level for every 20 anions, and up to as many empty ones that are spread over fewer than ten atoms. The optical permittivity is from r²SCAN in VASP.", "check_against_measurements": {"summary": "Barriers for holes were compared with 18 photoemission values from three groups, mostly of simple oxides on GaN. A change of insulator within one group's values was 0.63 eV off, against 1.03 eV for predicting no change, but among the metal oxides alone it was hardly better than predicting no change. Barriers for electrons failed the same check (1.6 eV off, no better than no change), and oxynitrides, the interface's own dipole and the other properties are unchecked.", "properties": {"barrier for holes": {"bar": "missed, with an error in a change of 0.63 eV, where 0.5 was allowed and predicting no change gives 1.03", "least_change_taken_as_resolved": "0.65 eV"}}, "failed": {"barrier for electrons": "an error in a change of 1.63 eV, against a bar of 0.50 and 1.60 for predicting no change"}}, "known_limit": "Against 12 measured cases on GaN and SiC, ten of this method's conduction edges were within about 0.8 eV, as often high as low. MgO's was about 3 eV too low, and that of an oxide of Al and Ti 1.5 eV too high. So a change in the barrier for electrons between insulators was no better than predicting none.", "caveats": ["By our own rule, a cell is partly crystallised if its cations' strongest Bragg peak is over half a perfect crystal's. Glassy ones have 0.15 to 0.4 of it, and some lie between.", "The hybrid's gaps of these glasses can miss those of real films by about 2 eV either way. Silica's is 9.9 eV against a measured 8.9 (Afanas'ev and Stesmans, 2000), and MgO's barriers on GaN are 2.3 eV for holes and 0.1 for electrons, against a measured 1.2 and 2.8 (Supardan and colleagues, 2019)."], "quench_ps": 13.8, "partly_crystallised": false, "density_g_cm3": 4.357, "optical_permittivity_zz": 3.168, "gap_ev": {"r2scan": 3.874, "hse06": 4.932, "dielectric_dependent_pbe0": 6.297, "dielectric_dependent_pbe0_with_vibrations": 5.832}, "cations": {"Ge": {"anions_around": 4.062, "median_bond_angstrom": 1.763}, "Y": {"anions_around": 6.25, "median_bond_angstrom": 2.293}}, "largest_force_left_ev_angstrom": 0.047, "structure_from_learned_potential": {"lattice_angstrom": [[11.891, 0.0, 0.0], [0.0, 11.891, 0.0], [0.0, 0.0, 11.891]], "sites_fractional": [["O", 0.838, 0.8183, 0.9672], ["O", 0.4297, 0.4686, 0.9519], ["O", 0.4321, 0.2291, 0.6684], ["O", 0.7789, 0.2781, 0.6842], ["O", 0.5729, 0.0349, 0.6115], ["O", 0.5071, 0.6542, 0.1992], ["Y", 0.3162, 0.7148, 0.5054], ["Y", 0.017, 0.3366, 0.9409], ["Y", 0.0672, 0.7226, 0.6337], ["O", 0.9495, 0.3112, 0.1192], ["Y", 0.3673, 0.0607, 0.6416], ["O", 0.948, 0.9923, 0.8189], ["O", 0.3243, 0.7781, 0.323], ["Y", 0.4717, 0.634, 0.9931], ["Y", 0.7955, 0.2242, 0.0858], ["O", 0.8296, 0.8656, 0.6198], ["Ge", 0.3877, 0.2631, 0.3232], ["Y", 0.8161, 0.1479, 0.8053], ["O", 0.8206, 0.594, 0.9348], ["O", 0.462, 0.8914, 0.1589], ["Ge", 0.5914, 0.9609, 0.7407], ["Ge", 0.076, 0.8539, 0.3606], ["Y", 0.2826, 0.1935, 0.0883], ["O", 0.1464, 0.9788, 0.3327], ["O", 0.2094, 0.847, 0.8934], ["O", 0.0641, 0.4726, 0.2262], ["Ge", 0.039, 0.3297, 0.2372], ["O", 0.4097, 0.743, 0.8598], ["O", 0.2162, 0.1251, 0.7391], ["O", 0.9853, 0.4902, 0.8442], ["Ge", 0.8336, 0.545, 0.4967], ["O", 0.1488, 0.2126, 0.9702], ["O", 0.324, 0.7407, 0.081], ["O", 0.9812, 0.2751, 0.3632], ["Y", 0.1528, 0.1771, 0.4054], ["O", 0.0332, 0.6602, 0.0264], ["Ge", 0.8986, 0.9465, 0.9621], ["O", 0.216, 0.372, 0.747], ["O", 0.1524, 0.2355, 0.2189], ["Ge", 0.9365, 0.9668, 0.6642], ["O", 0.4185, 0.2342, 0.943], ["O", 0.7226, 0.6057, 0.7233], ["O", 0.6267, 0.2542, 0.0251], ["Y", 0.4221, 0.3623, 0.7918], ["Y", 0.7878, 0.4401, 0.7724], ["Ge", 0.1372, 0.2449, 0.704], ["Ge", 0.2349, 0.517, 0.7022], ["O", 0.5987, 0.8159, 0.6922], ["O", 0.8361, 0.3019, 0.9165], ["O", 0.7233, 0.9657, 0.8047], ["Y", 0.9605, 0.6156, 0.2106], ["O", 0.8303, 0.072, 0.9975], ["Y", 0.3404, 0.9672, 0.3691], ["Y", 0.1398, 0.0467, 0.8937], ["O", 0.6858, 0.5415, 0.4936], ["O", 0.0621, 0.909, 0.632], ["O", 0.2792, 0.3087, 0.4024], ["O", 0.9336, 0.8837, 0.401], ["O", 0.7277, 0.28, 0.462], ["O", 0.0894, 0.249, 0.567], ["O", 0.1984, 0.6081, 0.8197], ["O", 0.9058, 0.6756, 0.5304], ["Y", 0.1411, 0.8082, 0.0685], ["Ge", 0.8427, 0.8032, 0.4825], ["O", 0.5171, 0.2572, 0.3996], ["O", 0.383, 0.1229, 0.2551], ["O", 0.3951, 0.3276, 0.19], ["O", 0.1735, 0.5714, 0.5835], ["O", 0.8856, 0.0953, 0.6232], ["Y", 0.8993, 0.2692, 0.5392], ["O", 0.0327, 0.9505, 0.023], ["Ge", 0.7226, 0.6491, 0.0333], ["Y", 0.5643, 0.8585, 0.5068], ["O", 0.5316, 0.9639, 0.3636], ["O", 0.2903, 0.0926, 0.4847], ["Y", 0.5544, 0.0476, 0.2138], ["O", 0.63, 0.7342, 0.9542], ["O", 0.8504, 0.5536, 0.3499], ["O", 0.7795, 0.6643, 0.1676], ["O", 0.4591, 0.9836, 0.8059], ["Y", 0.6056, 0.2388, 0.6191], ["O", 0.3839, 0.8871, 0.5297], ["O", 0.6311, 0.5339, 0.0472], ["Ge", 0.4076, 0.7619, 0.2056], ["O", 0.1348, 0.7645, 0.4595], ["Y", 0.7558, 0.769, 0.7987], ["O", 0.5387, 0.0427, 0.0217], ["O", 0.2494, 0.7704, 0.6715], ["O", 0.2706, 0.0184, 0.0242], ["O", 0.0604, 0.7717, 0.236], ["O", 0.8904, 0.4512, 0.5912], ["Y", 0.4075, 0.9127, 0.9733], ["Ge", 0.5479, 0.1618, 0.9362], ["Y", 0.5283, 0.3909, 0.0867], ["Ge", 0.6512, 0.2919, 0.3395], ["O", 0.0139, 0.2345, 0.7851], ["Ge", 0.2726, 0.7415, 0.8106], ["O", 0.5892, 0.4079, 0.7147], ["O", 0.6347, 0.4169, 0.2628], ["O", 0.6879, 0.1846, 0.2421], ["O", 0.9569, 0.7208, 0.7884], ["O", 0.6212, 0.1662, 0.8101], ["Y", 0.567, 0.5806, 0.6363], ["Ge", 0.9655, 0.6252, 0.8992], ["O", 0.382, 0.5254, 0.6902], ["Y", 0.6601, 0.6044, 0.3146], ["O", 0.4967, 0.6783, 0.492], ["O", 0.7166, 0.7751, 0.4177]]}, "structure_after_r2scan": {"lattice_angstrom": [[12.032, -0.269, 0.03], [-0.269, 11.726, -0.041], [0.03, -0.041, 11.848]], "sites_fractional": [["O", 0.8319, 0.809, 0.9661], ["O", 0.4545, 0.4744, 0.9469], ["O", 0.4351, 0.2237, 0.6707], ["O", 0.7812, 0.275, 0.6837], ["O", 0.5733, 0.0315, 0.612], ["O", 0.4927, 0.6532, 0.2053], ["Y", 0.3101, 0.7119, 0.5053], ["Y", 0.0202, 0.3375, 0.9397], ["Y", 0.0636, 0.7178, 0.6315], ["O", 0.9569, 0.3071, 0.1196], ["Y", 0.363, 0.0534, 0.6453], ["O", 0.9398, 0.985, 0.8202], ["O", 0.3158, 0.7811, 0.3246], ["Y", 0.4771, 0.6428, 0.9995], ["Y", 0.7984, 0.222, 0.0873], ["O", 0.8261, 0.8664, 0.6184], ["Ge", 0.3961, 0.2668, 0.3236], ["Y", 0.8139, 0.1442, 0.8054], ["O", 0.8168, 0.5865, 0.9359], ["O", 0.4625, 0.8852, 0.1517], ["Ge", 0.5853, 0.9537, 0.7399], ["Ge", 0.0747, 0.8564, 0.3637], ["Y", 0.2845, 0.1976, 0.0919], ["O", 0.1482, 0.984, 0.3368], ["O", 0.209, 0.8476, 0.8943], ["O", 0.0694, 0.4763, 0.2286], ["Ge", 0.045, 0.3303, 0.2385], ["O", 0.4055, 0.7455, 0.8663], ["O", 0.2142, 0.1201, 0.7401], ["O", 0.9813, 0.4887, 0.8394], ["Ge", 0.823, 0.5443, 0.4879], ["O", 0.1539, 0.2189, 0.9739], ["O", 0.3132, 0.7379, 0.0835], ["O", 0.9879, 0.274, 0.3652], ["Y", 0.159, 0.1823, 0.4097], ["O", 0.0293, 0.6612, 0.0242], ["Ge", 0.8946, 0.9421, 0.9648], ["O", 0.2158, 0.3678, 0.752], ["O", 0.1583, 0.2407, 0.2228], ["Ge", 0.9376, 0.9662, 0.6642], ["O", 0.4229, 0.2374, 0.9451], ["O", 0.7246, 0.6058, 0.7114], ["O", 0.632, 0.2578, 0.0284], ["Y", 0.4262, 0.3621, 0.7904], ["Y", 0.785, 0.4418, 0.7664], ["Ge", 0.137, 0.2385, 0.707], ["Ge", 0.2371, 0.5134, 0.7038], ["O", 0.594, 0.8084, 0.688], ["O", 0.8411, 0.2966, 0.9187], ["O", 0.7146, 0.9643, 0.8054], ["Y", 0.9639, 0.6147, 0.2102], ["O", 0.8262, 0.0644, 0.002], ["Y", 0.338, 0.9705, 0.3735], ["Y", 0.135, 0.0507, 0.8982], ["O", 0.6775, 0.5429, 0.4798], ["O", 0.0593, 0.9075, 0.6327], ["O", 0.2923, 0.3143, 0.4053], ["O", 0.9353, 0.8887, 0.4022], ["O", 0.7326, 0.278, 0.4616], ["O", 0.0897, 0.2503, 0.5708], ["O", 0.2042, 0.6002, 0.8249], ["O", 0.8992, 0.6775, 0.5237], ["Y", 0.1411, 0.8138, 0.0704], ["Ge", 0.8389, 0.8053, 0.4792], ["O", 0.5239, 0.2582, 0.3985], ["O", 0.3845, 0.1245, 0.2554], ["O", 0.4048, 0.333, 0.1905], ["O", 0.1725, 0.5663, 0.5874], ["O", 0.8902, 0.0952, 0.6243], ["Y", 0.9018, 0.2694, 0.5374], ["O", 0.027, 0.9481, 0.0235], ["Ge", 0.735, 0.6689, 0.0309], ["Y", 0.56, 0.8575, 0.5016], ["O", 0.5249, 0.9628, 0.3605], ["O", 0.291, 0.0967, 0.4897], ["Y", 0.5518, 0.0466, 0.2106], ["O", 0.634, 0.7305, 0.9437], ["O", 0.8472, 0.5495, 0.3411], ["O", 0.7946, 0.6855, 0.1659], ["O", 0.4557, 0.9782, 0.8046], ["Y", 0.6066, 0.2356, 0.6191], ["O", 0.3815, 0.8886, 0.5315], ["O", 0.6372, 0.5583, 0.0818], ["Ge", 0.3969, 0.7596, 0.2073], ["O", 0.13, 0.7645, 0.4607], ["Y", 0.7537, 0.7698, 0.7882], ["O", 0.5326, 0.0453, 0.0201], ["O", 0.2458, 0.7702, 0.6747], ["O", 0.2608, 0.0174, 0.032], ["O", 0.0605, 0.7751, 0.2369], ["O", 0.8816, 0.4543, 0.5834], ["Y", 0.3969, 0.9155, 0.9738], ["Ge", 0.5492, 0.1667, 0.9372], ["Y", 0.5399, 0.3973, 0.0873], ["Ge", 0.659, 0.2883, 0.3384], ["O", 0.018, 0.2207, 0.7932], ["Ge", 0.2712, 0.7402, 0.8136], ["O", 0.5917, 0.4068, 0.7107], ["O", 0.6491, 0.4097, 0.2553], ["O", 0.6924, 0.1773, 0.2436], ["O", 0.9545, 0.72, 0.7869], ["O", 0.6225, 0.1699, 0.8115], ["Y", 0.5654, 0.5818, 0.6282], ["Ge", 0.9602, 0.6236, 0.8976], ["O", 0.3826, 0.5213, 0.6892], ["Y", 0.6654, 0.6029, 0.289], ["O", 0.4851, 0.68, 0.4965], ["O", 0.7136, 0.7788, 0.4136]]}, "run_times": ["r²SCAN and HSE06 on the channel's crystal in our DFT code (4 atoms): 11 s on 16 vCPUs (Intel Xeon).", "melt, quench and vibrations of the glass with PET-MAD, 6 runs (108 atoms): 858 to 2,234 s each on 4 vCPUs (AMD EPYC, Intel Xeon).", "r²SCAN relaxation of the glass in our DFT code, 6 runs (108 atoms): 226 to 385 s each on 16 vCPUs (AMD EPYC, Intel Xeon).", "levels of the glass in our DFT code, once with HSE06 and twice with dielectric-dependent PBE0, 6 runs (108 atoms): 315 to 548 s each on 16 vCPUs (AMD EPYC).", "melt and quench of the insulator on the channel with PET-MAD, 10 runs (285 atoms): 666 to 1,454 s each on 16 vCPUs (AMD EPYC, Intel Xeon).", "r²SCAN relaxation of the stack in our DFT code, 10 runs (375 atoms): 498 to 761 s each on 16 vCPUs (AMD EPYC, Intel Xeon)."]}